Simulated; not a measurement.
{"formula": "SrPdCuSn2", "space_group": "I-4m2", "property": "plasma frequency and Fermi velocity", "method": {"name": "r²SCAN", "program": "The DFT code and BoltzTraP2 26.3.1", "known_error": "In our tests on 28 metals, its plasma frequencies missed the measured ones by 13% in the median and were mostly too high, most of all in the magnets Fe and FeSn, at 1.7 and 2.6 times the measured."}, "notes": ["BoltzTraP2 interpolated the bands from 161 irreducible k-points. The sums over the Fermi surface are at 300 K, without spin–orbit coupling. The plasma frequency is Drude's, unscreened. All electrons are taken to have one mean free path λ, which isn't calculated. Correlations that make electrons heavier are left out."], "structure": {"cell": {"a": 4.624, "c": 10.868}, "sites": [["Sr", "2a", 0, 0, 0], ["Pd", "2c", 0, 0.5, 0.25], ["Cu", "2d", 0, 0.5, 0.75], ["Sn", "4e", 0, 0, 0.3656]], "relaxed_in": "r²SCAN", "starting_structure": "a calculated one from the Alexandria database"}, "values": {"plasma_frequency_eV": 5.41, "rms_fermi_velocity_1e5_m_per_s": 7.61, "resistivity_times_mean_free_path_1e-16_ohm_m2": 13.6, "lowest_plasma_frequency_eV": 5.22, "highest_plasma_frequency_eV": 5.77, "resistivity_times_mean_free_path_along_best_axis_1e-16_ohm_m2": 13.6, "resistivity_times_mean_free_path_along_worst_axis_1e-16_ohm_m2": 13.6}, "ground_state": {"method": "r²SCAN", "program": "dft", "energy_above_hull_meV_per_atom": 48, "magnetic_order": "none"}, "notes_on_the_results": {"notes": ["The plasma frequency is 5.22 eV in the ab plane and 5.77 along c, with a root mean square of 5.41. On their own k-mesh, these sums have 0.45 states per eV and atom at the Fermi level."]}, "run_times": {"this_property": ["r²SCAN single point with band energies, 3 runs (5 atoms, 400 k-points): from 19 s (bands at 66 k-points) to 39 s (bands at 320 k-points) on 4 vCPUs (AMD EPYC), summing to 82 s.", "BoltzTraP2, band interpolation and Boltzmann transport, 2 runs (5 atoms, 4 bands): 8 s (161 irreducible k-points) and 9 s (66 irreducible k-points) on 4 vCPUs (AMD EPYC).", "Together these used 6.6 vCPU-minutes."]}}